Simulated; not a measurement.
{"formula": "ScIrPtAl", "space_group": "F-43m", "property": "orbital make-up of the electronic states", "method": {"name": "r²SCAN, with Löwdin's projections of the states", "program": "our DFT code", "known_error": "In our tests on 61 crystals, our DFT code and VASP agreed within 0.05 eV on a centre and 1 point on a share nine times in ten, but another choice of orbitals often changes a share by 10 to 60% of itself, and typically moves a centre by 0.1 eV, or by 0.3 for an early metal's d and 0.7 for a metal's p."}, "notes": ["Our DFT code projects the states on free atoms' orbitals, made orthogonal by Löwdin's method, and our own script averages over energy, so counts and shares are approximate.", "A shell's centre is the mean energy of the middle 80% of its filled states, over all its element's atoms, and its marks are the means around their 10% and 90% points. Its count includes its share of the bonds, so a formally empty shell has one too.", "Energies are from the Fermi level, and states are counted down to −12 eV, or −17 for Sc 3d and Al 3p. A shell may have gaps between its marks, so its centre is a mean and needn't be a level. Weight in a distant band can pull a mark far out, and the centre too.", "Densities of states are of both spins, and are converged to about 5%, except beside narrow peaks and in dips. Those at the Fermi level are averaged over about 0.1 eV, so beside a steep edge they take in its tail.", "The rest of the states lies in shells that aren't named, such as most elements' outer s, or in no orbital, as between the atoms. Most metals' empty p shells aren't projected on, so their neighbours' counts and shares take in part of that weight.", "The d shell of Sc is wide enough to take in part of the neighbours' states, so its weight in the filled states and at the Fermi level can be too high.", "These states are calculated without spin–orbit coupling, which would split Ir 5d and Pt 5d."], "values": {"filled_shells": {"Sc 3d": {"electrons_per_atom": 1.9, "centre_eV": -3.5, "lower_mark_eV": -6.4, "upper_mark_eV": -0.8}, "Ir 5d": {"electrons_per_atom": 8.1, "centre_eV": -3.17, "lower_mark_eV": -5.4, "upper_mark_eV": -1.7}, "Pt 5d": {"electrons_per_atom": 9.0, "centre_eV": -4.25, "lower_mark_eV": -5.8, "upper_mark_eV": -2.2}, "Al 3p": {"electrons_per_atom": 2.3, "centre_eV": -4.35, "lower_mark_eV": -6.9, "upper_mark_eV": -1.2}}, "states_at_the_fermi_level_per_eV_per_atom": 0.54, "mean_states_per_eV_per_atom_in_ranges_from_the_fermi_level": {"−1.5 to 0 eV": 0.31, "−0.3 to 0 eV": 0.65, "0 to 0.3 eV": 0.52, "0 to 1.5 eV": 0.51}, "shares_at_the_fermi_level_percent": {"Ir 5d": 32, "Pt 5d": 23, "Sc 3d": 17, "Al 3p": 13, "the rest": 15}, "states_at_the_fermi_level_per_eV_per_atom_of_its_element": {"Sc 3d": 0.36, "Ir 5d": 0.7, "Pt 5d": 0.5, "Al 3p": 0.28}}, "structure": {"cell": {"a": 6.279}, "sites": [["Sc", "4a", 0, 0, 0], ["Ir", "4c", 0.25, 0.25, 0.25], ["Pt", "4d", 0.75, 0.75, 0.75], ["Al", "4b", 0.5, 0.5, 0.5]], "relaxed_in": "r²SCAN", "starting_structure": "a calculated one from the Alexandria database"}, "ground_state": {"method": "r²SCAN", "program": "our DFT code", "energy_above_hull_meV_per_atom": 102, "magnetic_order": "none"}, "notes_on_the_results": {"notes": ["Within 1.5 eV of the Fermi level the density of states, per eV and atom and averaged over about 0.1 eV, is highest (0.72) at −0.15 eV. Within 1.5 eV of the Fermi level it is lowest (0.061) at −0.70 eV."]}, "run_times": {"this_property": ["Our DFT code, r²SCAN single point with density of states (4 atoms, 10×10×10 k-mesh, 18×18×18 k-mesh for the density of states): 35 s on 4 vCPUs (Intel Xeon)."]}}